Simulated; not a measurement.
{"formula": "Zr2TiIn", "space_group": "C2/m", "property": "magnetic ground state among collinear orders", "method": {"name": "r²SCAN", "program": "dft", "known_error": "On metals with no moment on V to Ni or in an f shell in our tests, it told rightly whether a magnet has a net moment or is an antiferromagnet in 4 of 7, gave moments to 7 of 18 that have no magnetic order, and made weak magnets' moments several times too large. Its competing phases and elements may have used any of our builds. Put on one zero, their energies agreed within 0.13 meV per atom in nine of ten, but about one magnetic run in fifty ended in another state."}, "notes": ["The moments are spins alone, and a site's is that within a sphere whose radius is about 0.4 of its atom's shortest bond.", "r²SCAN can give a metal moments that are too large, or that the real one lacks, and can choose the wrong order."], "caution": "Some of these results are doubtful; see the notes after them.", "values": {"magnetic_order": "antiferromagnetic", "kind_of_order_is_decided_in_this_method": true, "net_moment_μB_per_formula_unit": 0.0, "site_moments_μB": {"Zr": [0.07, -0.07], "Ti": [1.28, -1.28]}, "list_of_orders": [{"order": "the ground state's order (spins opposed in all of the Ti–Ti pairs at 3.55 Å, all at 3.59 Å and all at 4.53 Å)", "energy_meV_per_magnetic_atom": -94}, {"order": "spins opposed in all of the Ti–Ti pairs at 3.55 Å, none at 3.59 Å and none at 4.53 Å", "energy_meV_per_magnetic_atom": -78}, {"order": "spins opposed in none of the Ti–Ti pairs at 3.55 Å, all at 3.59 Å and all at 4.53 Å", "energy_meV_per_magnetic_atom": -63}, {"order": "spins opposed in none of the Ti–Ti pairs at 3.55 Å, all at 3.59 Å and none at 4.53 Å", "energy_meV_per_magnetic_atom": -30}, {"order": "parallel spins (0.8 μB on Ti)", "energy_meV_per_magnetic_atom": 0}]}, "structure": {"cell": {"a": 10.418, "b": 6.343, "c": 5.257, "beta": 99.5}, "sites": [["Zr", "8j", 0.1222, 0.2512, 0.2841], ["Ti", "4i", 0.1177, 0, 0.7909], ["In", "4i", 0.3618, 0, 0.2053]], "relaxed_in": "r²SCAN", "starting_structure": "a calculated one from the Alexandria database"}, "ground_state": {"method": "r²SCAN", "program": "dft", "energy_above_hull_meV_per_atom": 42}, "notes_on_the_results": {"notes": ["By their coarse meshes of k-points, the list's energies can be several meV off.", "Spins are opposed in all of the Ti–Ti pairs at 3.55 Å and in all at 3.59 Å. The spins form alternating (100) layers, 2.4 to 2.7 Å apart.", "This is the lowest state found from 21 collinear starts. The list's distances and energies, per Ti, are from rougher runs with fewer k-points, on one structure close to the final one. With the two compared states relaxed and with the full k-points, this state lies 64 meV per Ti below the state without moments."]}}